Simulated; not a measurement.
{"property": "adsorption energy", "adsorbate": "AlEt3", "adsorbate_name": "triethylaluminium", "adsorbate_formula": "C6H15Al", "surface": "bare NiAl(110)", "series": ["Adsorption of compounds of Al on bare NiAl(110), changing the ligands", "Adsorption of AlEt3 on bare silicides and aluminides, changing the compound"], "definition": "The energy of the slab with one adsorbate, less those of the relaxed clean slab and the free adsorbate, so that a negative one means binding. It has no zero-point, thermal or spin–orbit term.", "method": "Plane-wave PAW DFT, with a dipole correction and Gaussian smearing of 0.2 eV, extrapolated to none. r²SCAN+rVV10 relaxed the slabs at a cutoff of 570 eV with a shifted 2×2 mesh, and their energies are single points with a Γ-centred 3×3 mesh. rev-vdW-DF2 and vdW-DF2 each relaxed the lowest structure and its references again, with no search of its own (so a looser form may be lower in it) and with the slab scaled to its own lattice, at 510 eV (570 for vdW-DF2). The free adsorbate is in a box, at Γ with 0.01 eV of smearing, relaxed from a conformer that the learned potential OrbMol chose. The DFT code's cutoffs are the middle of a smooth edge, and its single points have its search for lower electronic states. The slab's runs have no spin.", "slab": "The slab was cut from the bulk crystal, with 4 atomic layers. The lowest 2 are held at the bulk's places. Its cell has 32 Ni and 32 Al, and one adsorbate on one side, which is 1.08 per nm².", "search": "The learned potential PET-MAD with D3 and another learned potential proposed poses from 240 starts and 48 further moves. DFT took a few steps in 10 trials, and went on to relax 4. The search was for the whole molecule, and didn't look for its reactions, whose products may lie much lower. Starts were put in contact, so a barrier may lie between the gas and a structure here.", "known_errors": "Against 16 measured energies of NH₃ and small organic molecules on Cu, Ag, Au and Pt, r²SCAN+rVV10 failed our check. It missed them by 0.22 eV on average (31% of their mean), always binding too strongly, and changes between like cases by 0.22 eV (42%). The other methods' errors in the energies were 11% in rev-vdW-DF2, 34% in vdW-DF2 and 55% in RPBE (4 cases). None of those adsorbates had Al. Against the RPA on its own structures, on Cu, Ru, Mo and TiN, r²SCAN+rVV10 bound molecules more strongly by 0.42 eV on average (44%, in 38 cases), and atoms and radicals by 0.45 eV (12%, in 17). rev-vdW-DF2 did so by 21% and 13%. In 70 random cases, two searches that were at least as thorough as this one differed by over 0.05 eV in five (by up to 1.2 eV, or about 50%), and in a sixth only one of them found a minimum with the molecule whole. So a lower structure is missed in a few per cent or more. In 25 cases, 1.3 to 2 times the area moved the energy by 0.02 eV on average (1%), and 0.19 at most. On ten metallic faces two more held layers moved CO's and O's energies by 0.06 eV on average (2%), and by 0.13 at most.", "notes": ["The energies count from a single molecule, but its vapour can be largely dimers or larger clusters, from which it would bind less strongly."], "adsorption_energy_eV": {"r²SCAN+rVV10": -1.36, "rev-vdW-DF2": -1.19, "vdW-DF2": null}, "why_null": {"vdW-DF2": "It didn't keep this form in that functional. It is split into C4H10Al (bonded to the surface's Ni) and C2H5 (bonded to the surface's Al). Within the adsorbate 1 Al–C bond opened."}, "agreement": "The 2 functionals agree on the sign. They span 0.17 eV, or 13% of r²SCAN+rVV10's value.", "log10_of_the_desorption_rate_per_s": {"about": "Only an estimate, which takes the binding energy for the barrier. Its prefactor of 1e16 per second is assumed, and could be off by two or three powers of ten. Each 0.1 eV of error in the energy is about another, and r²SCAN+rVV10 mostly binds too strongly, so the true rate is probably higher, and may lie outside the range. A reaction may come first.", "150 °C": {"r²SCAN+rVV10": 0, "range_over_the_functionals": [0, 2]}, "300 °C": {"r²SCAN+rVV10": 4, "range_over_the_functionals": [4, 6]}}, "in_r²SCAN+rVV10": {"geometry": {"about": "A bond here is a distance within 0.4 Å of the sum of two covalent radii, or 0.3 Å with H.", "binding": "Its Al is bonded to 1 Al and 2 Ni of the surface; 1 of its C is bonded to 1 Al of the surface.", "bonds_to_the_surface": {"adsorbate Al (which had bonds to 3 C) to surface Ni": {"ang": [2.66, 2.69], "bond_index_ICOBI": [0.18, 0.16]}, "adsorbate C (which had bonds to 1 C, 2 H and 1 Al) to surface Al": {"ang": [2.19], "bond_index_ICOBI": [0.46]}, "adsorbate Al (which had bonds to 3 C) to surface Al": {"ang": [2.7], "bond_index_ICOBI": [0.32]}}, "height_of_its_lowest_Al_over_the_outermost_Al_and_Ni_ang": 2.23, "its_most_changed_bonds_free_and_adsorbed_ang": {"Al–C": [[1.963, 2.23], [1.963, 2.011], [1.963, 2.0]]}, "angles_free_and_adsorbed_deg": {"at its bonded Al": [[119.9, 120.0, 120.1], [100.6, 105.4, 108.3]]}, "largest_move_in_the_slab_but_for_H_ang": {"Al": 0.3}, "shortest_distance_to_its_periodic_images_ang": 3.72}, "parts_of_the_energy_eV": {"straining_the_slab": 0.21, "straining_the_adsorbate": 1.61, "between_its_periodic_images_without_the_slab": -0.02, "joining_the_two_in_those_shapes": -3.16}, "rVV10's_term_within_the_whole_eV": -0.6, "bader_charges_e": {"net_on_the_adsorbate's_atoms": -0.18, "at_its_closest_bonds_before_and_after": {"adsorbate C (which had bonds to 1 C, 2 H and 1 Al)": [-0.7, -0.84], "surface Ni": [-1.81, -1.86], "adsorbate Al (which had bonds to 3 C)": [2.32, 2.13], "surface Al": [1.51, 1.84]}}, "dipole_of_the_free_adsorbate_debye": 0.01, "work_function_clean_and_covered_eV": [4.87, 4.52], "d_band_centre_of_the_clean_site_from_the_fermi_level_eV": {"Ni": -1.65}, "other_relaxed_structures": [{"binding": "Its Al is bonded to 1 Al and 1 Ni of the surface; 1 of its C is bonded to 1 Al of the surface.", "closest_bonds": ["adsorbate Al (which had bonds to 3 C) to surface Ni, 2.56 Å", "adsorbate C (which had bonds to 1 C, 2 H and 1 Al) to surface Al, 2.19 Å"], "energy_from_the_same_zero_eV": -1.32}, {"binding": "Its Al is bonded to 1 Al and 2 Ni of the surface; 1 of its C is bonded to 1 Ni of the surface.", "closest_bonds": ["adsorbate Al (which had bonds to 3 C) to surface Ni, 2.48 Å", "adsorbate Al (which had bonds to 3 C) to surface Ni, 2.54 Å"], "energy_from_the_same_zero_eV": -1.29}], "structure": {"about": "In Å, from the slab's nearest atom, with z along the outward normal.", "cell_ang": [[11.43, 0.0, 0.0], [-5.715, 8.082, 0.0], [0.0, 0.0, 27.0]], "adsorbate": ["Al -0.03 -1.97 1.84", "C -1.79 -3.90 3.25", "C -1.66 -2.42 2.91", "H -2.60 -4.10 3.95", "H -1.99 -4.51 2.36", "H -0.87 -4.31 3.68", "H -1.51 -1.85 3.85", "H -2.59 -2.04 2.48", "C 1.55 -2.47 4.29", "C 1.57 -2.74 2.79", "H 0.62 -2.82 4.76", "H 2.38 -2.96 4.81", "H 1.64 -1.40 4.52", "H 2.51 -2.39 2.35", "H 1.56 -3.82 2.61", "C -1.14 0.95 2.74", "C 0.09 0.23 2.18", "H -2.01 0.29 2.80", "H -0.94 1.34 3.75", "H -1.41 1.80 2.11", "H 0.57 -0.35 2.99", "H 0.89 0.95 1.98"], "nearest_atoms_of_the_slab": ["Al 0.00 0.00 0.00", "Ni -1.45 1.96 -0.52", "Ni -1.35 -2.10 -0.46", "Ni 1.36 -2.09 -0.46", "Ni 1.46 1.97 -0.52", "Al -2.86 -4.10 -0.33", "Al 0.00 -4.15 -0.33", "Al 2.86 -4.10 -0.32", "Al 2.87 -0.08 -0.34", "Al -2.86 -0.08 -0.33", "Ni -1.44 -6.13 -0.50", "Ni 4.29 -2.09 -0.50", "Ni -4.29 -2.09 -0.50", "Al 0.00 3.97 -0.31", "Ni -4.27 1.95 -0.51"]}}, "as_the_other_functionals_relaxed_it": {"rev-vdW-DF2": {"lattice_longer_by_percent": 0.8, "bond_from_its_Al_to_Ni_ang": 2.67}}, "orbital_levels_from_the_vacuum_eV": {"about": "An empty level within 1.2 eV of the vacuum is left out.", "r²SCAN+rVV10": {"free_adsorbate": {"highest_filled": -5.91}}}, "runs_below": "They are those on the slab with its adsorbate, and any that ran out of memory. The references' had like inputs, and are left out with their warnings. The first steps were stopped after six on purpose, which the DFT code can call a failure.", "run_times": ["relaxations with a learned potential, and not DFT (86 atoms): 49 s on one shared H100.", "search for poses with the learned potential PET-MAD-S 1.6.0 and D3 (86 atoms): 678 s on 16 vCPUs (Intel Xeon).", "r²SCAN+rVV10 first steps from several poses in the DFT code, 3 runs (86 atoms): 418 to 1,022 s each on 8 vCPUs (AMD EPYC, Intel Xeon).", "r²SCAN+rVV10 relaxation, 4 runs (86 atoms): 43 to 619 s each on 8 vCPUs (AMD EPYC, Intel Xeon).", "r²SCAN+rVV10 single point, 4 runs (86 atoms): 446 to 650 s each on 8 vCPUs (Intel Xeon).", "rev-vdW-DF2 relaxation (86 atoms): 505 s on 8 vCPUs (Intel Xeon).", "rev-vdW-DF2 single point (86 atoms): 53 s on 8 vCPUs (AMD EPYC).", "vdW-DF2 relaxation (86 atoms): 1,576 s on 8 vCPUs (Intel Xeon).", "vdW-DF2 single point (86 atoms): 196 s on 8 vCPUs (Intel Xeon)."]}